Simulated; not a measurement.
{"formula": "AlPO4", "space_group": "P3_121", "property": "orbital make-up of the electronic states", "method": {"name": "r²SCAN, with Löwdin's projections of the states", "program": "our DFT code", "known_error": "In our tests on 61 crystals, our DFT code and VASP agreed within 0.05 eV on a centre and 1 point on a share nine times in ten, but another choice of orbitals often changes a share by 10 to 60% of itself, and typically moves a centre by 0.1 eV, or by 0.3 for an early metal's d and 0.7 for a metal's p."}, "notes": ["Our DFT code projects the states on free atoms' orbitals, made orthogonal by Löwdin's method, and our own script averages over energy, so counts and shares are approximate.", "A shell's centre is the mean energy of the middle 80% of its filled states, over all its element's atoms, and its marks are the means around their 10% and 90% points. Its count includes its share of the bonds, so a formally empty shell has one too.", "What a shell has below the lowest energy that is counted, as in the 2s bands of N, O and F, is left out, so its count can be short.", "Energies are from the valence-band top, and states are counted down to −12 eV. A shell may have gaps between its marks, so its centre is a mean and needn't be a level. Weight in a distant band can pull a mark far out, and the centre too.", "The shares of the highest filled and the lowest empty state are means over any states that are degenerate with them. Those within 0.3 eV can differ, since a flatter band nearby can outweigh that state.", "The remaining notes are on the crystal's structure and ground state.", "The gap in r²SCAN is typically 20 to 30% too narrow, by our tests."], "caution": "Some of these results are doubtful; see the notes after them.", "values": {"filled_shells": {"Al 3p": {"electrons_per_atom": 0.7, "centre_eV": -4.32, "lower_mark_eV": -7.4, "upper_mark_eV": -1.4}, "P 3p": {"electrons_per_atom": 1.1, "centre_eV": -5.13, "lower_mark_eV": -6.4, "upper_mark_eV": -2.3}, "O 2p": {"electrons_per_atom": 5.1, "centre_eV": -2.63, "lower_mark_eV": -6.6, "upper_mark_eV": -0.3}}, "shares_within_0.3_eV_of_the_valence_band_top_percent": {"O 2p": 98, "the rest": 1}, "shares_within_0.3_eV_of_the_conduction_band_bottom_percent": {"Al 3p": 6, "O 2p": 3, "P 3p": 1, "the rest": 91}, "shares_of_the_highest_filled_state_percent": {"O 2p": 99, "the rest": 1}, "shares_of_the_lowest_empty_state_percent": {"O 2p": 2, "the rest": 98}}, "structure": {"cell": {"a": 4.95, "c": 10.968}, "sites": [["Al", "3a", 0.4656, 0, "1/3"], ["P", "3b", 0.4656, 0, "5/6"], ["O", "6c", 0.1224, 0.7063, 0.2696], ["O", "6c", 0.1551, 0.7409, 0.7835]], "relaxed_in": "r²SCAN", "starting_structure": "a measured one from the Crystallography Open Database"}, "ground_state": {"method": "r²SCAN", "program": "our DFT code", "energy_above_hull_meV_per_atom": 0, "magnetic_order": "none"}, "notes_on_the_results": {"notes": ["The rest of the states lies in shells that aren't named, such as most elements' outer s, or in no orbital, as between the atoms. At the conduction-band bottom it is so large that the named shells are a poor description."]}, "run_times": {"this_property": ["Our DFT code, r²SCAN single point with density of states (18 atoms, 108 k-points, 845-point k-mesh for the density of states): 17 s on 16 vCPUs (AMD EPYC)."]}}